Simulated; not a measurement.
{"formula": "Y8GeSb4Se3", "space_group": "R-3m", "property": "electric field gradients and quadrupole couplings", "method": {"name": "r²SCAN+rVV10", "program": "dft", "known_error": "In our tests on 74 crystals, 83 quadrupole couplings of various elements lay typically 10% from the measured ones, and within 25% four times in five, though small ones can be far off."}, "notes": ["The gradients are for atoms at rest. Vzz is the tensor's principal value of largest size. A coupling is the size of eQVzz/h, for the isotope's tabulated quadrupole moment Q (Stone, IAEA, INDC(NDS)-0833, 2021). A site's number counts its element's sites in the structure's order.", "Spin–orbit coupling is left out, which can move the gradients at and beside Sb. In our tests it moved some heavy elements' by next to nothing, and Bi's in Bi₂Se₃ by over half."], "caution": "Some of these results are doubtful; see the notes after them.", "values": {"sites": {"Y1": {"Vzz_1e21_V_per_m2": 0.57, "asymmetry": 0.0}, "Y2": {"Vzz_1e21_V_per_m2": -4.22, "asymmetry": 0.12}, "Ge": {"Vzz_1e21_V_per_m2": -0.83, "asymmetry": 0.0, "isotope": "73Ge", "quadrupole_coupling_size_MHz": 3.94, "highest_NQR_line_MHz": 0.657}, "Sb1": {"Vzz_1e21_V_per_m2": 2.94, "asymmetry": 0.0, "Vzz_axis": "along c", "isotope": "121Sb", "quadrupole_coupling_size_MHz": 38.6, "highest_NQR_line_MHz": 11.6}, "Sb2": {"Vzz_1e21_V_per_m2": 2.29, "asymmetry": 0.33, "Vzz_axis": "at 27° to its shortest bond (to Y)", "isotope": "121Sb", "quadrupole_coupling_size_MHz": 30.1, "highest_NQR_line_MHz": 8.85}, "Se": {"Vzz_1e21_V_per_m2": 2.94, "asymmetry": 0.74}}}, "structure": {"cell": {"a": 8.467, "c": 20.755}, "sites": [["Y", "6c", 0, 0, 0.2521], ["Y", "18h", 0.163, 0.837, 0.079], ["Ge", "3a", 0, 0, 0], ["Sb", "3b", 0, 0, 0.5], ["Sb", "9d", 0.5, 0, 0.5], ["Se", "9e", 0.5, 0, 0]], "relaxed_in": "r²SCAN+rVV10", "starting_structure": "a calculated one from the Alexandria database"}, "ground_state": {"method": "r²SCAN+rVV10", "program": "dft", "energy_above_hull_meV_per_atom": 23, "magnetic_order": "none"}, "notes_on_the_results": {"notes": ["By Löwdin's projections, Sb1's p orbital along the axis of Vzz holds 1.35 electrons, and the two across it 1.34 each on average; Sb2's p orbital along the axis of Vzz holds 1.33 electrons, and the two across it 1.33 each on average. These counts move charge from anions to cations, so they compare only between sites with like neighbours, and to about 0.03 electron. In our tests an imbalance of under 0.2 electron followed the gradient poorly.", "At Y1, Y2, Ge and Se, a coarser mesh of k-points may change the gradient by up to a quarter, or by 0.04 × 10²¹ V/m² where it is small."]}, "run_times": {"this_property": ["r²SCAN+rVV10 single point with electric field gradients, 2 runs (16 atoms): 15 s (6×6×6 k-mesh) and 18 s (432 k-points) on 16 vCPUs (AMD EPYC).", "r²SCAN+rVV10 single point (16 atoms, 8×8×8 k-mesh): 39 s on 16 vCPUs (AMD EPYC).", "Together these used 19 vCPU-minutes."]}}